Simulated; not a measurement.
{"formula": "La2Ir2Ag", "space_group": "Immm", "property": "relaxed structure and formation energy", "method": {"name": "r²SCAN", "program": "our DFT code", "known_error": "On alloys and other crystals with few anions or none in our tests, it missed measured formation enthalpies by 0.05 eV per atom and volumes by 1.5% on average. Its competing phases and elements may have used any of our builds. Put on one zero, their energies agreed within 0.13 meV per atom in nine of ten, but about one magnetic run in fifty ended in another state."}, "notes": ["A learned potential took the relaxation's first steps, and DFT finished it. No distortion of lower symmetry was looked for, except any that an order of spins or orbitals brings, so the crystal may be unstable against one.", "The values with spin–orbit coupling rest on a further run, with no atom moved. All the others leave it out. In our tests on six compounds, our DFT code and VASP differed by 0.01 eV per atom on average in the coupling's effect on the formation energy.", "The hull is built from a list of measured and predicted phases of these elements, in the same method. Most of those were relaxed by a learned potential and then loosely by DFT, which in a few left the potential's cell as it was.", "In our tests the cohesive energies of 22 transition metals missed by 0.4 eV per atom on average, and a compound carries its elements' errors in proportion.", "The states at the Fermi level are averaged over about 0.1 eV.", "The formation energy is relative to double hcp La, fcc Ir and fcc Ag.", "Our list of phases has no other structure of this formula, so none was compared."], "caution": "Some of these results are doubtful; see the notes after them.", "values": {"formation_energy_eV_per_atom": -0.6, "energy_above_hull_meV_per_atom": 57, "cohesive_energy_eV_per_atom": 5.6, "band_gap_eV": 0.0, "states_at_fermi_level_per_eV_per_atom": 0.61, "unenhanced_sommerfeld_coefficient_mJ_per_K2_per_mol_of_atoms": 1.45, "density_g_per_cm3": 11.22, "volume_Å3_per_atom": 22.79, "magnetic_order": "none", "formation_energy_with_spin_orbit_eV_per_atom": -0.584, "band_gap_with_spin_orbit_eV": 0.0, "states_at_fermi_level_with_spin_orbit_per_eV_per_atom": 0.64, "dimensions_of_bonding": 3, "is_polar": false, "nearest_neighbours_Å": {"Ir–Ir": 2.62, "Ir–Ag": 2.82, "La–Ir": 2.96}, "neighbours": {"La": "6 Ir (2 at 2.96 and 4 at 3.17 Å), 4 Ag (2 at 3.36 and 2 at 3.43 Å) and 5 La (1 at 3.49 and 4 at 3.81 Å)", "Ir": "1 Ir at 2.62 Å, 2 Ag at 2.82 Å and 6 La (2 at 2.96 and 4 at 3.17 Å)", "Ag": "4 Ir at 2.82 Å and 8 La (4 at 3.36 and 4 at 3.43 Å)"}, "lowest_mixture_of_other_formulas": [{"formula": "LaIr", "space_group": "P6_3/mmc", "share_of_atoms": 0.58, "formation_energy_eV_per_atom": -0.8, "structure_is_from": "Alexandria"}, {"formula": "La14Ag51", "space_group": "P-6", "share_of_atoms": 0.255, "formation_energy_eV_per_atom": -0.253, "structure_is_from": "the Materials Project"}, {"formula": "LaIr2", "space_group": "Fd-3m", "share_of_atoms": 0.165, "formation_energy_eV_per_atom": -0.781, "structure_is_from": "the Materials Project"}], "energy_above_that_mixture_meV_per_atom": 57}, "structure": {"cell": {"a": 4.585, "b": 5.909, "c": 8.411}, "sites": [["La", "4i", 0, 0, 0.2925], ["Ir", "4g", 0, 0.278, 0], ["Ag", "2b", 0, 0.5, 0.5]], "relaxed_in": "r²SCAN", "before_relaxation": {"source": "a calculated one from the Alexandria database", "space_group": "Immm", "cell": {"a": 4.591, "b": 5.968, "c": 8.44}, "sites": [["La", "4i", 0, 0, 0.2924], ["Ir", "4g", 0, 0.2796, 0], ["Ag", "2b", 0, 0.5, 0.5]]}}, "notes_on_the_results": {"notes": ["In a separate calculation of its elastic constants at 0 K, a strain lowered the structure's energy, so it came out mechanically unstable. These values are for it undistorted.", "No lower state came from starting with parallel or opposed spins."]}, "run_times": {"relaxation_and_ground_state": ["The learned potential PET-MAD, first guess at the structure, which DFT may not use (5 atoms): 14 s on 4 vCPUs (AMD EPYC).", "Our DFT code, r²SCAN single point, 9 runs: from 7 s (5 atoms, 288 k-points, light settings) to 23 s (10 atoms, 144 k-points, spin-polarised, light settings) on 4 vCPUs (AMD EPYC), summing to 2.1 min.", "Our DFT code, r²SCAN single point, 2 runs (10 atoms, 144 k-points, spin-polarised, light settings): 11 to 14 s each on 16 vCPUs (AMD EPYC).", "Our DFT code, r²SCAN relaxation (5 atoms, 384 k-points, 7 steps): 19 s on 4 vCPUs (AMD EPYC).", "Our DFT code, r²SCAN single point with band energies (5 atoms, 576 k-points, bands at 322 k-points): 8 s on 16 vCPUs (AMD EPYC).", "Our DFT code, r²SCAN single point with density of states (5 atoms, 256 k-points, 2,048-point k-mesh for the density of states): 16 s on 4 vCPUs (AMD EPYC).", "Our DFT code, r²SCAN+SOC single point with density of states (5 atoms, 256 k-points, 2,048-point k-mesh for the density of states): 22 s on 16 vCPUs (AMD EPYC).", "Together these used 26 vCPU-minutes."]}}